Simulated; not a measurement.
{"material": "amorphous Sb₃₃Ge₂₇Te₄₀", "family": "selector and phase-change alloys", "design": {"base": "Ge", "second": "Te", "second_percent": 40, "third": "Sb", "third_percent": 33, "fourth": null, "fourth_percent": 0}, "nominal_atomic_percent": {"Ge": 27.0, "Sb": 33.0, "Te": 40.0}, "method": "One cell of this glass, which learned potentials quenched from the melt and DFT then relaxed. One cell's values scatter about the glass's. The melts were cooled under a load, which was chosen to bring six trial glasses near their measured densities. So fast a quench leaves more disorder than a real glass has, and the composition may really crystallise or unmix. VASP then calculated the cells in r²SCAN+rVV10 at one k-point, without spin. A learned potential proposes how the ions follow a strain or a field, and directions in which it slides are pinned. That can leave one cell's modulus a fifth too high. The moduli are Voigt's averages, an upper bound. Neighbours are counted within 0.4 Å of the sum of their covalent radii but not across four-membered rings, and their means are over the atoms. The mean bond length averages each kind of bond's median. The formation energy is from the elements' crystals and molecules, with no correction. The electrons' responses are plain r²SCAN's. The spectrum is of independent electrons on a finer mesh, with the empty bands raised by HSE06's shift. Tauc's line is fitted where α is 100,000 to 400,000 per cm. The index is at 1550 nm, from that spectrum alone. The index leaves out the defects' absorption, below the Tauc gap or under 0.25 eV in r²SCAN. A nearly gapless cell's index can be a fifth from the others'.", "check_against_measurements": {"summary": "Against measurements on chalcogenide films and glasses, this method's mean error, and its root-mean-square error in a change, were: density 3% low and 4% (32 cases, and 1 with no value); Young's modulus 14% low and 20% (32 cases); index 7% high and 11% (18 cases); dielectric constant κ 4% high and 24% (8 cases, and 2 with no value); Tauc gap 22% low and 29% (27 cases). Over amorphous materials of all sorts, they were 1% high and 2% for 50 bond lengths, and 1% high and 13% for 53 coordination numbers. Between like materials the Tauc gap did no better than predicting no change. There were too few cases to judge dielectric constant κ. No formation energy or thermal conductivity was compared.", "properties": {"density": {"bar": "met", "least_change_taken_as_resolved": "10%"}, "Young's modulus": {"bar": "missed, with an error in a change of 20%, against a bar of 13% and 44% for predicting no change", "least_change_taken_as_resolved": "22%"}, "refractive index": {"bar": "missed, with an error in a change of 11%, against a bar of 3.5% and 22% for predicting no change", "least_change_taken_as_resolved": "13%"}, "mean bond length": {"bar": "missed, with an error in a change of 2.7% among films, against a bar of 2% and 22% for predicting no change", "least_change_taken_as_resolved": "4%"}, "mean coordination number": {"bar": "missed, with an error in a change of 13% (15% among films), against a bar of 10% and 69% for predicting no change", "least_change_taken_as_resolved": "17%"}}, "failed": {"Tauc gap, between like materials": "an error in a change of 29%, against a bar of 9% and 24% for predicting no change"}}, "atoms_in_the_cell": {"Ge": 28, "Sb": 34, "Te": 41}, "density_g_per_cm3": 5.708, "youngs_modulus_gpa": 29.499, "mean_coordination": 2.932, "mean_bond_length_angstrom": 2.77, "formation_energy_ev_per_atom": 0.071, "refractive_index": 5.334, "tauc_gap_ev": 0.461, "bulk_modulus_gpa": 21.324, "shear_modulus_gpa": 11.619, "hse06_gap_between_levels_at_gamma_ev": 0.756, "failures": ["It gave no response to a field. The electrons didn't reach self-consistency."], "structure_from_the_learned_potential": {"cubic_cell_side_angstrom": 14.728, "positions_angstrom": {"Ge": [[6.591, 5.189, 3.482], [9.748, 5.832, 10.814], [11.403, 8.688, 4.699], [8.052, 9.953, 4.101], [10.674, 13.368, 10.026], [1.595, 10.947, 8.616], [7.754, 13.544, 3.313], [7.181, 7.242, 13.017], [1.865, 5.859, 14.627], [0.448, 7.521, 7.328], [6.888, 0.019, 9.448], [11.368, 6.799, 7.521], [11.012, 4.712, 12.629], [3.87, 10.823, 11.261], [9.647, 4.899, 14.722], [4.367, 0.079, 12.224], [1.418, 0.351, 1.059], [0.691, 8.996, 5.384], [7.425, 8.112, 6.568], [10.095, 3.052, 3.343], [1.071, 8.209, 0.182], [5.12, 7.939, 1.217], [5.167, 11.007, 4.866], [7.928, 9.287, 11.861], [9.873, 8.528, 6.618], [0.524, 3.799, 0.282], [11.432, 12.063, 2.849], [14.078, 1.88, 8.237]], "Sb": [[13.526, 0.067, 0.482], [5.78, 9.13, 10.205], [3.98, 5.617, 6.952], [11.107, 0.17, 6.072], [3.927, 3.888, 9.28], [3.955, 0.499, 3.905], [13.701, 8.859, 1.623], [13.213, 7.853, 9.123], [8.014, 3.969, 6.773], [11.773, 7.814, 14.531], [10.031, 2.209, 11.316], [5.414, 3.875, 14.321], [1.068, 4.241, 9.257], [2.152, 7.369, 3.819], [9.142, 5.323, 4.48], [14.676, 12.782, 11.259], [2.66, 0.016, 10.103], [0.779, 12.016, 13.942], [12.841, 14.682, 3.73], [12.937, 10.631, 8.345], [12.722, 2.824, 0.403], [4.171, 1.327, 7.982], [10.443, 4.528, 8.528], [7.817, 13.216, 13.311], [3.57, 1.44, 14.366], [13.738, 0.611, 12.324], [6.65, 2.672, 1.901], [9.292, 2.403, 0.847], [0.252, 13.84, 5.531], [12.797, 2.838, 3.367], [10.034, 10.835, 7.899], [1.073, 5.08, 6.496], [3.286, 5.473, 12.365], [1.183, 6.764, 10.8]], "Te": [[13.279, 6.084, 12.886], [1.127, 9.475, 12.665], [7.898, 6.762, 0.744], [2.145, 13.3, 2.866], [10.241, 9.411, 2.454], [1.554, 2.672, 12.691], [9.769, 13.587, 1.4], [8.757, 1.301, 4.759], [12.31, 2.908, 6.497], [4.648, 8.001, 13.206], [8.076, 12.489, 10.548], [6.063, 7.757, 4.311], [6.46, 11.165, 2.333], [12.631, 2.952, 10.379], [3.931, 12.417, 9.076], [12.671, 6.433, 5.253], [2.332, 10.922, 6.004], [13.46, 13.947, 8.085], [5.5, 13.596, 5.626], [12.321, 11.187, 11.174], [6.427, 10.303, 7.613], [9.731, 12.218, 5.344], [4.965, 12.403, 13.204], [5.135, 3.665, 5.274], [5.857, 14.69, 1.472], [12.954, 11.381, 0.296], [8.798, 10.657, 13.92], [2.813, 9.396, 1.823], [9.252, 1.048, 8.735], [10.037, 8.471, 10.578], [1.664, 2.632, 2.395], [7.016, 6.227, 8.268], [13.3, 10.535, 5.065], [3.931, 5.471, 1.598], [7.366, 5.033, 11.667], [2.632, 8.301, 8.809], [11.406, 5.781, 1.72], [0.008, 6.053, 2.656], [10.911, 14.494, 12.533], [6.589, 1.387, 11.798], [1.879, 1.462, 6.078]]}}, "structure_relaxed_by_dft": {"cubic_cell_side_angstrom": 14.915, "positions_angstrom": {"Ge": [[6.561, 5.136, 3.505], [9.743, 6.054, 10.918], [11.443, 8.899, 4.986], [7.35, 9.642, 4.606], [10.963, 13.684, 10.298], [1.613, 11.037, 8.816], [7.739, 13.383, 3.07], [7.118, 7.341, 13.216], [1.908, 5.839, 14.827], [0.501, 7.615, 7.427], [7.219, 14.387, 9.02], [11.71, 6.896, 7.741], [10.94, 4.894, 12.78], [3.901, 11.159, 11.346], [9.774, 4.908, 0.101], [4.569, 0.388, 12.036], [1.554, 0.212, 0.915], [0.53, 9.218, 5.532], [7.865, 8.626, 6.816], [10.188, 3.192, 3.496], [1.1, 8.215, 0.154], [5.195, 8.007, 1.432], [5.173, 11.067, 4.258], [7.911, 9.425, 12.118], [10.254, 8.792, 7.154], [0.586, 3.73, 0.289], [10.945, 11.928, 3.514], [14.356, 1.849, 8.154]], "Sb": [[13.729, 0.027, 0.971], [5.76, 9.308, 10.448], [3.938, 5.667, 6.825], [10.981, 0.194, 6.284], [4.057, 4.022, 9.227], [4.203, 0.295, 3.855], [13.846, 8.92, 1.527], [13.552, 7.987, 9.318], [8.195, 4.148, 6.989], [12.007, 7.813, 14.546], [10.615, 2.568, 11.358], [5.547, 4.042, 14.494], [1.201, 4.258, 9.41], [2.074, 7.617, 4.004], [9.088, 5.475, 4.564], [0.093, 13.061, 11.492], [2.596, 0.08, 10.177], [0.926, 12.038, 14.108], [13.005, 0.057, 3.81], [13.379, 10.797, 8.527], [12.946, 2.742, 0.501], [4.08, 1.409, 8.01], [10.607, 4.671, 8.725], [7.902, 13.434, 13.33], [3.822, 1.613, 14.356], [13.879, 0.533, 12.809], [6.766, 2.721, 1.859], [9.474, 2.409, 1.018], [0.351, 14.033, 5.493], [12.939, 2.946, 3.513], [10.509, 11.222, 8.125], [0.952, 5.075, 6.663], [3.383, 5.576, 12.51], [1.316, 6.778, 10.878]], "Te": [[13.385, 5.93, 12.932], [1.173, 9.536, 12.815], [7.977, 6.798, 0.699], [2.21, 13.434, 2.923], [9.703, 9.469, 3.037], [1.62, 2.673, 12.879], [9.998, 13.439, 1.54], [8.805, 1.38, 4.811], [12.31, 2.846, 6.654], [4.584, 8.092, 13.338], [8.453, 12.528, 10.704], [5.614, 7.661, 4.202], [6.3, 11.38, 1.855], [13.339, 2.702, 10.754], [3.947, 12.719, 9.127], [12.719, 6.605, 5.302], [2.254, 11.065, 6.23], [13.724, 14.161, 8.091], [5.578, 13.454, 5.548], [12.74, 11.357, 11.307], [6.682, 10.586, 8.082], [9.367, 12.481, 5.74], [5.017, 12.881, 13.151], [5.175, 3.621, 5.319], [6.053, 14.855, 1.436], [13.288, 11.493, 0.261], [8.849, 10.908, 14.098], [2.79, 9.426, 1.867], [9.545, 0.871, 8.736], [10.103, 8.655, 10.901], [1.808, 2.52, 2.297], [6.958, 6.512, 8.045], [13.371, 10.786, 4.823], [3.987, 5.485, 1.6], [7.337, 5.246, 11.7], [2.704, 8.327, 8.859], [11.526, 5.97, 1.711], [0.148, 6.095, 2.743], [11.031, 0.033, 12.848], [6.767, 1.303, 11.01], [1.948, 1.532, 6.024]]}}, "run_times": ["melt and quench on a learned NEP in LAMMPS, and an anneal on PET-MAD-S 1.6, 6 runs (97 to 103 atoms): 965 to 1,446 s each on 4 vCPUs (AMD EPYC).", "r²SCAN+rVV10 relaxation in VASP, 6 runs (97 to 103 atoms): 355 to 1,569 s each on 16 vCPUs (AMD EPYC, Intel Xeon).", "r²SCAN response to a field in VASP, with no result, 3 runs: 54 to 4,893 s each on 16 vCPUs (Intel Xeon).", "r²SCAN+rVV10 elastic constants in VASP, 6 runs (97 to 103 atoms): 533 to 1,162 s each on 16 vCPUs (AMD EPYC, Intel Xeon).", "HSE06 levels in VASP, 4 runs (97 to 103 atoms): 132 to 245 s each on 16 vCPUs (AMD EPYC, Intel Xeon).", "r²SCAN optical spectrum in VASP, 4 runs (97 to 103 atoms): 394 to 765 s each on 16 vCPUs (AMD EPYC, Intel Xeon).", "r²SCAN response to a field in VASP (97 atoms): 6,212 s on 16 vCPUs (AMD EPYC)."]}